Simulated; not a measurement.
{"series": "CCHCHCHCHCC* → CCHCHCCHCC* + H*, on the clean faces of conductors", "what_changes": "the face", "about": "These values are gathered from the members' own records, and the series may have further members that aren't given here. A pair of members is compared in the methods that have both. The methods disagree on it if two put it in opposite orders, each by more than any stated margin, and it's otherwise too close to tell if one is within that margin. Signs are counted likewise. A percentage is null where the mean size is within the margin. Agreement between methods doesn't show that they're right.", "quantities": [{"quantity": "the reaction's energy, in eV", "methods_and_checks": ["Plane-wave PAW DFT. rev-vdW-DF2 made the structures and vibrations, from starts that learned potentials proposed, and r²SCAN+rVV10, optB88-vdW and RPBE are single points on those structures. optB88-vdW is close kin to rev-vdW-DF2, so their agreement shows little, and RPBE has no dispersion, so it binds large fragments too weakly. A star marks what is adsorbed. Each fragment is alone in its cell on a clean face, where a film that grows is crowded and rough. Energies are electronic, with no zero-point energy unless they say so. Against 9 binding energies of H, O and small molecules on Ru, Rh and Ir, derived from measurements, the mean absolute error was 0.33 eV (29% of the mean size) in rev-vdW-DF2, 0.49 (43%) in r²SCAN+rVV10, 0.33 (29%) in optB88-vdW and 0.29 (25%) in RPBE. In rev-vdW-DF2, all of them were too strong. RPBE's error is mostly that of NH₃ and two alkanes, which it binds too weakly or not at all. In rev-vdW-DF2, 7 differences between them of over 0.2 eV (0.61 on average) were 25% off, and 100% had the right sign. So rev-vdW-DF2 missed our pass mark (0.2 eV and 25%, with differences under 50% off and 85% right in sign). Trends between faces are barely tested. No measured case had a halogen, a precursor or a large ligand, or was on Mo or a compound."], "members": [{"member": "Mo(110)", "rev-vdW-DF2": -0.28, "r²SCAN+rVV10": -0.36, "optB88-vdW": -0.27, "RPBE": -0.26}, {"member": "Ru(10-15)", "rev-vdW-DF2": -0.38, "r²SCAN+rVV10": -0.49, "optB88-vdW": -0.29, "RPBE": -0.05}], "agreement": {"margin": 0.05, "all methods but RPBE": {"on_each_member's_sign": {"agree": 2, "disagree": 0}, "on_each_pair's_order": {"agree": 0, "disagree": 0, "too_close_to_tell": 1}}, "all methods": {"on_each_member's_sign": {"agree": 1, "disagree": 0, "too_close_to_tell": 1}, "on_each_pair's_order": {"agree": 0, "disagree": 1}}, "r²SCAN+rVV10 against rev-vdW-DF2": {"on_each_member's_sign": {"agree": 2, "disagree": 0}, "on_each_pair's_order": {"agree": 1, "disagree": 0}, "mean_difference": -0.095, "mean_absolute_difference_as_percent_of_the_mean_size": 28.8, "mean_absolute_difference_in_changes_between_members_as_percent_of_their_mean_size": 30.0}, "optB88-vdW against rev-vdW-DF2": {"on_each_member's_sign": {"agree": 2, "disagree": 0}, "on_each_pair's_order": {"agree": 0, "disagree": 0, "too_close_to_tell": 1}, "mean_difference": 0.05, "mean_absolute_difference_as_percent_of_the_mean_size": 15.2, "mean_absolute_difference_in_changes_between_members_as_percent_of_their_mean_size": 80.0}, "RPBE against rev-vdW-DF2": {"on_each_member's_sign": {"agree": 1, "disagree": 0, "too_close_to_tell": 1}, "on_each_pair's_order": {"agree": 0, "disagree": 1}, "mean_difference": 0.175, "mean_absolute_difference_as_percent_of_the_mean_size": 53.0, "mean_absolute_difference_in_changes_between_members_as_percent_of_their_mean_size": 310.0}}}, {"quantity": "the barrier, as the rise from the reactants to the highest of them, the top and the products, in eV", "methods_and_checks": ["Plane-wave PAW DFT. rev-vdW-DF2 made the structures and vibrations, from starts that learned potentials proposed, and r²SCAN+rVV10, optB88-vdW and RPBE are single points on those structures. optB88-vdW is close kin to rev-vdW-DF2, so their agreement shows little, and RPBE has no dispersion, so it binds large fragments too weakly. A star marks what is adsorbed. Each fragment is alone in its cell on a clean face, where a film that grows is crowded and rough. Energies are electronic, with no zero-point energy unless they say so. Against 15 barriers of small molecules on Ru, Rh, Ir and NiAl, derived from measurements (three are those of functionals that match molecular beams, one of them RPBE), the mean absolute error was 0.41 eV (46% of the mean size) in rev-vdW-DF2, 0.50 (55%) in r²SCAN+rVV10, 0.35 (39%) in optB88-vdW and 0.16 (18%) in RPBE. On average rev-vdW-DF2 put the 7 from the gas 0.56 eV (77%) too low, the 5 splittings on the surface 0.29 eV (31%) too low and the 3 recombinations 0.28 eV (22%) too high. In rev-vdW-DF2, 29 differences between them of over 0.2 eV (0.87 on average) were 58% off, and 86% had the right sign. So rev-vdW-DF2 missed our pass mark (0.2 eV and 25%, with differences under 50% off and 85% right in sign). RPBE met it. Trends between faces are barely tested. No measured case had a halogen, a precursor or a large ligand, or was on Mo or a silicide."], "members": [{"member": "Mo(110)", "rev-vdW-DF2": 0.6, "r²SCAN+rVV10": 0.61, "optB88-vdW": 0.66, "RPBE": 0.65}, {"member": "Ru(10-15)", "rev-vdW-DF2": 0.55, "r²SCAN+rVV10": 0.51, "optB88-vdW": 0.7, "RPBE": 0.95}], "agreement": {"margin": 0.05, "all methods but RPBE": {"on_each_member's_sign": {"agree": 2, "disagree": 0}, "on_each_pair's_order": {"agree": 0, "disagree": 0, "too_close_to_tell": 1}}, "all methods": {"on_each_member's_sign": {"agree": 2, "disagree": 0}, "on_each_pair's_order": {"agree": 0, "disagree": 1}}, "r²SCAN+rVV10 against rev-vdW-DF2": {"on_each_member's_sign": {"agree": 2, "disagree": 0}, "on_each_pair's_order": {"agree": 0, "disagree": 0, "too_close_to_tell": 1}, "mean_difference": -0.015, "mean_absolute_difference_as_percent_of_the_mean_size": 4.3, "mean_absolute_difference_in_changes_between_members_as_percent_of_their_mean_size": null}, "optB88-vdW against rev-vdW-DF2": {"on_each_member's_sign": {"agree": 2, "disagree": 0}, "on_each_pair's_order": {"agree": 0, "disagree": 0, "too_close_to_tell": 1}, "mean_difference": 0.105, "mean_absolute_difference_as_percent_of_the_mean_size": 18.3, "mean_absolute_difference_in_changes_between_members_as_percent_of_their_mean_size": null}, "RPBE against rev-vdW-DF2": {"on_each_member's_sign": {"agree": 2, "disagree": 0}, "on_each_pair's_order": {"agree": 0, "disagree": 0, "too_close_to_tell": 1}, "mean_difference": 0.225, "mean_absolute_difference_as_percent_of_the_mean_size": 39.1, "mean_absolute_difference_in_changes_between_members_as_percent_of_their_mean_size": null}}}]}